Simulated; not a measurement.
{"formula": "C", "space_group": "Fd-3m", "property": "relaxed structure and ground state", "method": {"name": "r²SCAN0", "program": "dft", "in_general": "The crystal is relaxed with density functional theory in a plane-wave PAW code, using r²SCAN0, a hybrid of r²SCAN with a quarter of exact exchange, with spin. DFT starts from a learned potential's guess (PET-MAD or PET-OMat) where that lies near the starting structure, and from the starting structure too where the guess goes far. A few collinear magnetic orders are tried wherever a moment survives, and the relaxation keeps the starting symmetry unless such an order lowers it. All this is at 0 K, for perfectly ordered crystals, without zero-point energy, spin–orbit coupling, a Hubbard U or long-range dispersion forces. Here r²SCAN relaxes each crystal first and searches its magnetic orders. r²SCAN0 then relaxes it again on a coarser k-mesh, and its energy is corrected to the usual mesh by the change that r²SCAN shows between the two. In HSE06, where we tested it, that leaves an error of about 2 meV per atom in an insulator, and up to 20 in a metal. Where both functionals give a crystal no moments and a gap of over 0.15 eV, and r²SCAN shows that the coarser mesh displaces its structure, that is corrected in the same way."}, "structure": {"origin_choice": 2, "cell": {"a": 3.54}, "sites": [["C", "8a", 0.125, 0.125, 0.125]], "relaxed_in": "r²SCAN0", "starting_structure": "a measured one from the Crystallography Open Database", "before_relaxation": {"space_group": "Fd-3m", "origin_choice": 2, "cell": {"a": 3.567}, "sites": [["C", "8a", 0.125, 0.125, 0.125]]}}, "values": {"volume_Å3_per_atom": 5.55, "density_g_per_cm3": 3.6, "formation_energy_eV_per_atom": 0.057, "band_gap_eV": 6.2, "least_direct_gap_eV": 7.91, "magnetic_order": "none"}, "measured": ["Measured at 293 K: a = 3.567 Å (Houben et al., Journal of Applied Crystallography, 2023; COD 2300702). The relaxed volume is 2.2% smaller."], "notes_on_the_results": {"notes": ["Relaxed C: space group Fd-3m, 2 atoms in the primitive cell, 5.55 Å³ per atom, 3.60 g/cm³", "Neighbours: C has 4 C at 1.53 Å.", "Formation energy: 0.057 eV per atom, from graphite (space group P6_3/mmc).", "Magnetism: no moments.", "r²SCAN had relaxed the crystal to 5.64 Å³ per atom.", "Band gap (r²SCAN0): 6.20 eV, indirect, from Γ to a point near k = (0.73, 0, 0). The least direct gap is 7.91 eV, at Γ. On this structure r²SCAN's gap is 4.40 eV, and its least direct gap is 5.94 eV. Here k is in the reciprocal axes of the conventional cell."]}, "run_times": {"this_calculation": ["r²SCAN single point, 4 runs (2 atoms): from 1 s (9×9×9 k-mesh, spin-polarised) to 1 s (6×6×6 k-mesh) on 4 vCPUs (Intel Xeon), summing to 4 s.", "r²SCAN relaxation (2 atoms, 9×9×9 k-mesh, 4 steps): 1 s on 4 vCPUs (Intel Xeon).", "r²SCAN0 relaxation (2 atoms, 6×6×6 k-mesh, 4 steps): 12 s on 16 vCPUs (Intel Xeon).", "r²SCAN single point with band energies, 2 runs (2 atoms, 9×9×9 k-mesh): 1 s (bands at 146 k-points) and 1 s (bands at 8 k-points) on 4 vCPUs (Intel Xeon).", "r²SCAN0 single point with band energies (2 atoms, 432 k-points, bands at 2 k-points): 2 s on 16 vCPUs (Intel Xeon).", "Together these used 4.2 vCPU-minutes."]}}